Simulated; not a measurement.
{"formula": "TaNbVO6", "space_group": "P-31c", "property": "magnetic ordering temperature, exchange couplings and magnons", "method": {"name": "r²SCAN+U (U = 1 eV on V) fit to collinear orders' energies, with a classical Monte Carlo", "program": "The DFT code and UppASD 6.0.2", "known_error": "On oxides and fluorides with a U it was mostly too low, and came within a quarter of the measured ordering temperature for 7 of 9 in our first test but only 1 of 11 in a second, where it gave 0.1 to 2 times the measured one, and it was far too high for a ferromagnetic iodide."}, "notes": ["The couplings are from the energies of collinear orders, with the relaxed crystal held. 11 runs were made, in cells of up to 36 atoms. The k-meshes have 48 to 144 points.", "The magnons are from linear spin-wave theory without anisotropy.", "The Curie–Weiss temperature is much rougher than an ordering temperature, and can have the wrong sign where couplings compete.", "A coupling's neighbours are the number of such pairs that an atom of its first site has, on average.", "With the same couplings, quantum spins S would have mean-field and Curie–Weiss temperatures (S + 1)/S times as large as these classical ones.", "With a U the couplings and magnons may still be too strong. Classical spins order too low, which can hide that in the temperature.", "The values leave out spin–orbit coupling.", "The remaining notes are on the crystal's structure and ground state.", "In our tests on oxides, the gap in r²SCAN with a U missed measured ones by 0.5 eV on average, and was about as often too wide as too narrow.", "r²SCAN+U can choose the wrong magnetic order, or give one to a crystal that really has none."], "caution": "Some of these results are doubtful; see the notes after them.", "values": {"neel_temperature_K": 14, "mean_field_temperature_K": 23, "curie_weiss_temperature_K": -58, "model_keeps_the_order": true, "magnon_bandwidth_meV": 6.8, "fastest_magnon_speed_km_per_s": 4.3, "slowest_magnon_speed_km_per_s": 1.7, "mean_spins_with_what_they_induce_μB": {"V": 3.0}, "chief_couplings": [{"pair": "V–V", "distance_Å": 5.06, "neighbours": 6, "spins": "67% opposed", "J_meV": -1.34}, {"pair": "V–V", "distance_Å": 5.39, "neighbours": 6, "spins": "33% opposed", "J_meV": -0.46}, {"pair": "V–V", "distance_Å": 7.39, "neighbours": 6, "spins": "opposed", "J_meV": -0.71}]}, "structure": {"cell": {"a": 5.063, "c": 9.055}, "sites": [["Ta", "2c", "1/3", "2/3", 0.25], ["Nb", "2b", 0, 0, 0], ["V", "2d", "2/3", "1/3", 0.25], ["O", "12i", 0.0162, 0.3318, 0.1265]], "relaxed_in": "r²SCAN+U (U = 1 eV on V)", "starting_structure": "a calculated one from the Alexandria database"}, "ground_state": {"method": "r²SCAN+U", "program": "dft", "energy_above_hull_meV_per_atom": 39, "magnetic_order": "antiferromagnetic"}, "notes_on_the_results": {"notes": ["They are fitted to E = −Σ J e·e over pairs of unit vectors, so a positive J favours parallel spins. There are 4 couplings, out to 9.1 Å, which take in those of longer bonds. Of the couplings, 1 is too small to tell from none, and taken as none. The fit has no separate term for 3 bonds within that reach, the shortest at 8.77 Å, so their couplings are either missing or taken in by others. The fit misses the energies by 0.05 meV per spin, where those energies span 11 meV per spin.", "All of one atom's couplings add up to: V +6.01 meV. In such a sum each counts as positive where it favours this order. In the model, parallel spins lie 11 meV per spin above this order, with the structure held.", "In the model this order is stable against every small turn, so no spiral, canting or other order lies lower.", "Couplings that oppose this order cancel 43% of those that favour it. The Monte Carlo's figure is sensitive to errors in that share."]}, "run_times": {"this_property": ["r²SCAN+U single point, 9 runs (36 atoms, spin-polarised): from 13 s (75 k-points) to 42 s (54 k-points) on 16 vCPUs (AMD EPYC), summing to 3.5 min.", "r²SCAN+U single point, 2 runs (18 atoms, 144 k-points, spin-polarised): 29 to 40 s each on 4 vCPUs (AMD EPYC).", "UppASD, classical Heisenberg Monte Carlo temperature scan with the model's ground state and spin waves (4 spins and 36 couplings per cell, supercells of some thousands of spins): 20 s on 16 vCPUs (AMD EPYC).", "Together these used 67 vCPU-minutes."]}}